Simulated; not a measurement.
{"formula": "VWNi6", "space_group": "Pmm2", "property": "Bader charges", "method": {"name": "r²SCAN, with Bader's analysis of the density", "program": "our DFT code", "known_error": "In our tests on over 100 crystals, our DFT code's and VASP's mean charges of an element differed by 0.01 e in the median, and by about 0.3 e at most, in perchlorates, where our DFT code's match a calculation with all the electrons."}, "notes": ["A Bader charge is not an oxidation state: in a salt it's usually smaller, and in an alloy it also counts how the atoms share the space.", "Our own script averages the atoms' charges, and gives any maximum of the density on a bond between two like atoms of a non-metal or metalloid to those atoms.", "Electrons between the atoms, as in an electride, count as an atom's unless the density has a maximum there.", "The values leave out spin–orbit coupling."], "caution": "The crystal's structure or ground state is in some doubt; see the notes after the results.", "values": {"mean_charges_e": {"V": 1.18, "W": 0.83, "Ni": -0.34}, "mean_basin_volumes_Å3": {"V": 9.2, "W": 13.3, "Ni": 11.2}}, "structure": {"cell": {"a": 4.142, "b": 4.952, "c": 4.382}, "sites": [["V", "1a", 0, 0, 0], ["W", "1d", 0.5, 0.5, 0.305], ["Ni", "1b", 0, 0.5, 0.9825], ["Ni", "1c", 0.5, 0, 0.3144], ["Ni", "2g", 0, 0.2477, 0.4913], ["Ni", "2h", 0.5, 0.2462, 0.8109]], "relaxed_in": "r²SCAN", "starting_structure": "a calculated one, made by putting other elements into a structure from the Materials Project or the Crystallography Open Database and relaxing it with the learned potential PET-OMat"}, "ground_state": {"method": "r²SCAN", "program": "our DFT code", "energy_above_hull_meV_per_atom": 1, "magnetic_order": "antiferromagnetic", "kind_of_order_is_decided_in_this_method": false}, "notes_on_the_results": {"notes": ["The remaining notes are on the crystal's structure and ground state.", "The magnetic order is undecided, since the lowest states are too close to rank with confidence. Only some starts reach its moments, and DFT often gives such a metal moments that the real one lacks, so this one's may not be real."]}, "run_times": {"this_property": ["Our DFT code, r²SCAN single point with Bader charges (16 atoms, 504 k-points, spin-polarised): 2.8 min on 16 vCPUs (AMD EPYC)."]}}